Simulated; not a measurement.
{"title": "H* + H* → H₂(g), at the two atoms of one dimer (Si–H and Si–H) on Si₀.₇₅Ge₀.₂₅(001)-2×1", "sort": "recombinative desorption", "process": "epitaxy on Si₀.₇₅Ge₀.₂₅ from the vapour, or its doping, pretreatment or contamination", "equation": "H* + H* → H₂(g)", "surface": "Si₀.₇₅Ge₀.₂₅(001)-2×1: rows of dimers, eight to a cell. It is clean but for the reacting site. The site is the two atoms of one dimer (Si and Si), which each bear H. In the equation, * marks a group on the surface.", "series": [{"series": "recombinative desorption, as the crystal changes (reaction: H* + H* → H₂(g); face: (001)-2×1; cover of the other sites: none; site: the two atoms of one dimer)", "what_changes": "the crystal", "here": "Si₀.₇₅Ge₀.₂₅, at the two atoms of one dimer (Si–H and Si–H)"}, {"series": "recombinative desorption, as the strain changes (reaction: H* + H* → H₂(g); crystal: Si₀.₇₅Ge₀.₂₅; face: (001)-2×1; cover of the other sites: none; at the two atoms of one dimer (Si–H and Si–H))", "what_changes": "the strain", "here": "none"}, {"series": "recombinative desorption, as the reaction changes (crystal: Si₀.₇₅Ge₀.₂₅; face: (001)-2×1; cover of the other sites: none; site: the two atoms of one dimer)", "what_changes": "the reaction", "here": "H* + H* → H₂(g), at the two atoms of one dimer (Si–H and Si–H)"}, {"series": "recombinative desorption, as the cover of the other sites changes (reaction: H* + H* → H₂(g); crystal: Si₀.₇₅Ge₀.₂₅; face: (001)-2×1; at the two atoms of one dimer (Si–H and Si–H))", "what_changes": "the cover of the other sites", "here": "none"}, {"series": "recombinative desorption, as the site changes (reaction: H* + H* → H₂(g); crystal: Si₀.₇₅Ge₀.₂₅; face: (001)-2×1; cover of the other sites: none)", "what_changes": "the site", "here": "at the two atoms of one dimer (Si–H and Si–H)"}], "method": {"slab": "The slab has 7 atomic layers, and was built at the weighted mean of the r²SCAN+rVV10 lattice constants of Si and Ge. Its atoms are in one fixed random arrangement, apart from the site's, and other arrangements would give other values. Its lowest two layers are held, as is the underside's ending of H. The top's reconstruction and cover were chosen, and weren't tested against others. For this record DFT relaxed all but the 64 held atoms of the slab's 146 (Ge₂₇Si₈₅H₃₄), in a periodic cell of 15.53 by 15.53 Å at 90° (2.41 nm²) that is 22.5 Å high.", "dft": "Plane-wave PAW DFT in our DFT code, with a cutoff of 510 eV (around which the plane waves fade out), the single k-point (0.25, 0.25), Gaussian smearing of 0.02 eV and a dipole correction. Each gas is one molecule in a box, at the same cutoff. Structures were converged on r²SCAN+rVV10's own forces, to 0.03 eV/Å unless a doubt says otherwise, by our optimiser, in which a learned potential only chooses the next point. Each energy is then a single point with a search for lower electronic states, magnetic ones included. The values in HSE06-D3(BJ), rev-vdW-DF2 and RPBE are such single points on r²SCAN+rVV10's structures, and not those methods' own minima or saddles. RPBE has no dispersion term, so can put a state that dispersion binds, as it does a large adsorbed molecule, far too high.", "search": "Paths were searched with the potential PET-MAD (PET-MAD-S 1.6, learned from r²SCAN without spin), with D3(BJ) added. From 3 choices of reacting atoms it relaxed 96 poses with the bonds half made, tried to climb from 5 of them to saddles, and drove the bonds from 10 other starts, and found 15 paths, repeats included. 2 of the lowest paths were then tried in DFT. The record gives one that runs downhill from the gas if there is one, and otherwise the lowest, preferring those without side reactions. Each saddle has a negative curvature in DFT, and was followed down on both sides. A lower path, or another reaction altogether, may exist.", "zero_point_terms": "They are harmonic, from the vibrations of 8 atoms at and around the reacting bonds, with all the others held. Each is for r²SCAN+rVV10's own states, and needn't suit a method whose value is between others."}, "known_errors": ["This sort of step missed our check against measurements. Against 6 measured barriers to the desorption of H₂ from Si, Ge and diamond, and of HCl and HBr from Ge, with zero-point terms added and the lowest of our mechanisms for each, r²SCAN+rVV10 was off by 0.33 eV on average (15% of their mean size), and too high in 4. On the same structures the error was 0.34 eV (15%) in HSE06-D3(BJ), 0.43 eV (19%) in rev-vdW-DF2, 0.49 eV (21%) in RPBE. Of 8 differences over 0.3 eV between those cases, r²SCAN+rVV10 had the right sign in 8, and was off by 0.63 eV (39%) on average. Most of the references rest on desorption peaks with an assumed prefactor, and are uncertain by about 15%. The largest misses, on diamond, are each for one mechanism. ", "In 94 random steps of this kind, a second search with two to four times the tries found a path more than 0.1 eV lower, or one with no barrier, in 6, where barriers averaged 1.0 eV. Six slower ones hadn't ended, and neither search can find a mechanism that wasn't among its routes.", "On our structures, mostly of non-metals, VASP's single points repeated 133 of r²SCAN+rVV10's barriers to 0.008 eV on average (1% of their mean size), and 159 reaction energies to 0.012 eV (1%). A finer k-mesh moved such values by under 0.01 eV on average (under 1%), and by 0.17 eV at most.", "Energies are electronic ones, extrapolated to no smearing, with no zero-point, thermal or entropy terms and no spin–orbit coupling. They hold for this slab and coverage, and the slab's size wasn't varied for this case."], "reacting_bonds": {"site_and_mechanism": "the two groups join and leave", "bonds_to_form": ["H145–H146"], "bonds_to_break": ["Si11–H145", "Si12–H146"], "pairs_that_the_search_drew_together": ["Si11–H146"]}, "outcome": "One saddle was found on the path.", "values": [{"quantity": "barrier", "definition": "The energy of the saddle less that of the surface before the step.", "eV": {"r²SCAN+rVV10": 2.46, "HSE06-D3(BJ)": 2.42, "rev-vdW-DF2": 2.29, "RPBE": 2.3}, "agreement": "The slab's 3 methods with dispersion span 0.17 eV, or 7% of r²SCAN+rVV10's value.", "zero_point_term_to_add_eV": {"r²SCAN+rVV10": -0.1}}, {"quantity": "reverse barrier", "definition": "The energy of the saddle less that of the path's end.", "eV": {"r²SCAN+rVV10": 0.47, "HSE06-D3(BJ)": 0.52, "rev-vdW-DF2": 0.6, "RPBE": 0.67}, "agreement": "The slab's 3 methods with dispersion span 0.13 eV, or 28% of r²SCAN+rVV10's value.", "zero_point_term_to_add_eV": {"r²SCAN+rVV10": 0.01}}, {"quantity": "reaction energy", "definition": "The energy of the products apart less that of the surface before the step. It's negative where the step releases energy. The surface after is the lowest of 3 relaxed forms.", "eV": {"r²SCAN+rVV10": 2.04, "HSE06-D3(BJ)": 1.98, "rev-vdW-DF2": 1.75, "RPBE": 1.61}, "agreement": "The slab's 3 methods with dispersion agree on the sign, and span 0.29 eV, or 14% of r²SCAN+rVV10's value. RPBE, without dispersion, has the same sign as r²SCAN+rVV10.", "zero_point_term_to_add_eV": {"r²SCAN+rVV10": -0.16}}, {"quantity": "reaction energy before anything leaves", "definition": "The energy of the path's end less that of the surface before the step.", "eV": {"r²SCAN+rVV10": 1.99, "HSE06-D3(BJ)": 1.89, "rev-vdW-DF2": 1.69, "RPBE": 1.63}, "agreement": "The slab's 3 methods with dispersion agree on the sign, and span 0.30 eV, or 15% of r²SCAN+rVV10's value. RPBE, without dispersion, has the same sign as r²SCAN+rVV10.", "zero_point_term_to_add_eV": {"r²SCAN+rVV10": -0.12}}, {"quantity": "desorption energy of what leaves", "definition": "The energy of the products apart less that of the path's end. It includes the surface's relaxation afterwards, and no barrier to it was searched for.", "eV": {"r²SCAN+rVV10": 0.05, "HSE06-D3(BJ)": 0.09, "rev-vdW-DF2": 0.06, "RPBE": -0.02}, "agreement": "The slab's 3 methods with dispersion agree on the sign, and span 0.04 eV.", "zero_point_term_to_add_eV": {"r²SCAN+rVV10": -0.04}}], "rate_constants": {"about": "log₁₀ of rates in s⁻¹ over one saddle at one site, by harmonic transition-state theory. Each takes its method's energies, and r²SCAN+rVV10's quantum vibrations of the atoms that the zero-point terms cover, with those under 50 cm⁻¹ raised to that. The spread is that of the methods with dispersion. It isn't the whole error, since tunnelling, other paths, anharmonic motion and the other atoms' entropy are left out. None is given where a barrier is too low for the theory, or from a molecule that the method binds by under 3kT. They haven't been checked against measurements, and aren't rates of growth or etching.", "tables": [{"of": "From the surface before the step over the saddle.", "rates": [{"celsius": 400, "log10_per_second": {"r²SCAN+rVV10": -4.4, "HSE06-D3(BJ)": -4.1, "rev-vdW-DF2": -3.2, "RPBE": -3.2}, "spread_in_decades": 1.2}, {"celsius": 600, "log10_per_second": {"r²SCAN+rVV10": -0.3, "HSE06-D3(BJ)": 0.0, "rev-vdW-DF2": 0.7, "RPBE": 0.6}, "spread_in_decades": 1.0}, {"celsius": 800, "log10_per_second": {"r²SCAN+rVV10": 2.3, "HSE06-D3(BJ)": 2.5, "rev-vdW-DF2": 3.1, "RPBE": 3.0}, "spread_in_decades": 0.8}, {"celsius": 1000, "log10_per_second": {"r²SCAN+rVV10": 4.1, "HSE06-D3(BJ)": 4.3, "rev-vdW-DF2": 4.7, "RPBE": 4.7}, "spread_in_decades": 0.6}]}]}, "notes": ["HSE06-D3(BJ)'s values are less sure, since the program warned of the surface before the step, the saddle, the path's end and the surface after the step (dispersion reference change)."], "states": {"about": "All of these are r²SCAN+rVV10's, unless a key names another method. An atom's number is its place in the cell, and a bonded neighbour is any atom within about 1.3 times the sum of the covalent radii, which at a saddle can be a mere contact. Energies count from the surface before the step, with any arriving gas far away. An imaginary wavenumber is from DFT's curvature along a direction that the optimiser's model gave, so its size is a lower limit. Stiff vibrations are the harmonic ones above 1300 cm⁻¹, of the atoms around the reacting bonds alone. Bader's charges are left out where their basins were doubtful, and on a slab with covalent bonds between like atoms, where their signs can mislead. Löwdin's are on another scale, and are too positive by the electrons that their orbitals miss, as their mean shows. A slab's gap and edges are those of the whole thin slab at its k-points, surface states and underside included, so they aren't the material's own. Those points omit Γ, so they can overstate even the slab's gap, and serve only to compare states. Where a molecule has no bound empty level, its LUMO is a state of its box. The dipole is the whole cell's, and is positive where its positive end is on top.", "in_order": [{"state": "the surface before the step", "is": "a minimum", "energy_eV": 0.0, "lengths_Å": {"H145–H146": 3.47, "Si11–H145": 1.49, "Si12–H146": 1.49, "Si11–H146": 3.29}, "stiff_vibrations_per_cm": [2160, 2170], "bonded_neighbours_Å": {"Si11": "H145 1.49, Si27 2.36, Si12 2.40, Ge23 2.40", "Si12": "H146 1.49, Si28 2.36, Si24 2.37, Si11 2.40", "H145": "Si11 1.49", "H146": "Si12 1.49"}, "loewdin_charges_e": {"Si11": 0.17, "Si12": 0.17, "H145": -0.04, "H146": -0.04, "mean of all atoms": 0.04}, "gap_eV": {"r²SCAN+rVV10": 0.63, "HSE06-D3(BJ)": 1.01}, "band_edges_from_the_vacuum_eV": {"r²SCAN+rVV10": {"highest_filled": -5.27, "lowest_empty": -4.64}, "HSE06-D3(BJ)": {"highest_filled": -5.43, "lowest_empty": -4.42}}, "dipole_e_Å": -0.23}, {"state": "the path's start", "is": "a minimum", "energy_eV": 0.0, "lengths_Å": {"H145–H146": 3.48, "Si11–H145": 1.49, "Si12–H146": 1.49, "Si11–H146": 3.29}}, {"state": "the saddle", "is": "a saddle", "energy_eV": 2.46, "lengths_Å": {"H145–H146": 0.98, "Si11–H145": 1.67, "Si12–H146": 2.04, "Si11–H146": 1.73}, "angles_deg": {"Si11–H145–H146": 77, "Si12–H146–H145": 150}, "imaginary_wavenumber_per_cm": 888, "stiff_vibrations_per_cm": [1427, 1821], "bonded_neighbours_Å": {"Si11": "H145 1.67, H146 1.73, Si27 2.35, Si12 2.44, Ge23 2.39", "Si12": "Si28 2.38, Si24 2.39, Si11 2.44", "H145": "H146 0.98, Si11 1.67", "H146": "H145 0.98, Si11 1.73"}, "loewdin_charges_e": {"Si11": 0.26, "Si12": -0.18, "H145": 0.05, "H146": 0.15, "mean of all atoms": 0.04}, "gap_eV": {"r²SCAN+rVV10": 0.63, "HSE06-D3(BJ)": 1.0}, "dipole_e_Å": -0.2}, {"state": "the path's end", "is": "a minimum", "energy_eV": 1.99, "lengths_Å": {"H145–H146": 0.74, "Si11–H145": 3.16, "Si12–H146": 4.02, "Si11–H146": 3.09}, "stiff_vibrations_per_cm": [4377], "bonded_neighbours_Å": {"Si11": "Si27 2.33, Si12 2.34, Ge23 2.37", "Si12": "Si11 2.34, Si28 2.38, Si24 2.39", "H145": "H146 0.74", "H146": "H145 0.74"}, "loewdin_charges_e": {"Si11": 0.26, "Si12": -0.14, "H145": 0.04, "H146": 0.04, "mean of all atoms": 0.04}, "gap_eV": {"r²SCAN+rVV10": 0.6, "HSE06-D3(BJ)": 0.97}, "dipole_e_Å": -0.26}, {"state": "the surface after the step", "is": "a minimum", "bonded_neighbours_Å": {"Si11": "Si12 2.33, Si27 2.33, Ge23 2.37", "Si12": "Si11 2.33, Si28 2.38, Si24 2.39"}, "loewdin_charges_e": {"Si11": 0.25, "Si12": -0.13, "mean of all atoms": 0.04}, "gap_eV": {"r²SCAN+rVV10": 0.6, "HSE06-D3(BJ)": 0.97}, "band_edges_from_the_vacuum_eV": {"r²SCAN+rVV10": {"highest_filled": -5.31, "lowest_empty": -4.71}, "HSE06-D3(BJ)": {"highest_filled": -5.46, "lowest_empty": -4.49}}, "dipole_e_Å": -0.29}, {"state": "the leaving gas", "is": "a molecule of H₂", "lengths_Å": {"H145–H146": 0.74}, "stiff_vibrations_per_cm": [4428], "bonded_neighbours_Å": {"H145": "H146 0.74", "H146": "H145 0.74"}, "loewdin_charges_e": {"H145": 0.04, "H146": 0.04, "mean of all atoms": 0.04}, "homo_lumo_gap_eV": {"r²SCAN+rVV10": 10.91, "HSE06-D3(BJ)": 11.48}}]}, "structures": {"about": "Positions in Å of the reacting groups and the atoms that hold them, with the vacuum along +z. The slab is periodic in its plane, so two bonded atoms may be printed a cell apart. The minima and saddles are r²SCAN+rVV10's.", "the path's start": "Si11 8.49 7.82 15.10; Si12 10.89 7.77 15.08; Ge23 7.90 5.79 13.95; Si24 11.54 5.84 13.86; Si27 7.94 9.77 13.90; Si28 11.55 9.66 13.84; H145 8.01 7.84 16.51; H146 11.49 7.78 16.45", "the saddle": "Si11 8.64 7.81 14.77; Si12 11.03 7.77 15.30; Ge23 7.89 5.70 13.93; Si24 11.53 5.89 13.90; Si27 7.94 9.86 13.87; Si28 11.54 9.62 13.88; H145 8.31 7.85 16.40; H146 9.29 7.83 16.38", "the path's end": "Si11 8.81 7.80 14.64; Si12 11.04 7.77 15.33; Ge23 7.87 5.74 13.97; Si24 11.55 5.91 13.91; Si27 7.93 9.83 13.90; Si28 11.55 9.60 13.89; H145 6.98 7.91 17.22; H146 7.67 7.96 17.51"}, "run_times": ["relaxations with the learned potential PET-MAD and D3(BJ) (146 atoms): 62 s on 8 vCPUs (AMD EPYC).", "r²SCAN+rVV10 relaxation in our DFT code, with the learned potential PET-MAD choosing the steps, 7 runs (144 to 146 atoms): 66 to 207 s each on 16 vCPUs (AMD EPYC, Intel Xeon).", "r²SCAN+rVV10 single point in our DFT code, with a search for lower electronic states, 11 runs (144 to 146 atoms): 178 to 461 s each on 16 vCPUs (AMD EPYC, Intel Xeon).", "search for the step's paths with the learned potential PET-MAD and D3(BJ) (146 atoms): 957 s on 16 vCPUs (AMD EPYC).", "r²SCAN+rVV10 search for saddles and their ends in our DFT code, with the learned potential PET-MAD choosing the steps (146 atoms): 2,046 s on 16 vCPUs (AMD EPYC).", "r²SCAN+rVV10 relaxation of a molecule in our DFT code, with the learned potential PET-MAD choosing the steps (2 atoms): 10 s on 8 vCPUs (Intel Xeon).", "r²SCAN+rVV10 single point of a molecule in our DFT code, with a search for lower electronic states (2 atoms): 22 s on 8 vCPUs (Intel Xeon).", "rev-vdW-DF2 single point of a molecule in our DFT code, with a search for lower electronic states (2 atoms): 12 s on 8 vCPUs (Intel Xeon).", "RPBE single point of a molecule in our DFT code, with a search for lower electronic states (2 atoms): 7 s on 8 vCPUs (AMD EPYC).", "HSE06-D3(BJ) single point of a molecule in our DFT code, with a search for lower electronic states (2 atoms): 12 s on 8 vCPUs (Intel Xeon).", "rev-vdW-DF2 single point in our DFT code, with a search for lower electronic states (146 atoms): 137 s on 16 vCPUs (AMD EPYC).", "RPBE single point in our DFT code, with a search for lower electronic states (146 atoms): 80 s on 16 vCPUs (AMD EPYC).", "HSE06-D3(BJ) single point in our DFT code, with a search for lower electronic states (146 atoms): 28 s on one H200.", "rev-vdW-DF2 single points on 3 structures in our DFT code, with a search for lower electronic states (146 atoms): 368 s on 16 vCPUs (AMD EPYC).", "RPBE single points on 3 structures in our DFT code, with a search for lower electronic states (146 atoms): 230 s on 16 vCPUs (AMD EPYC).", "HSE06-D3(BJ) single points on 3 structures in our DFT code, with a search for lower electronic states (146 atoms): 77 s on one H200.", "r²SCAN+rVV10 force constants by finite differences in our DFT code, 4 runs (144 to 146 atoms): 559 to 1,339 s each on 16 vCPUs (AMD EPYC, Intel Xeon).", "r²SCAN+rVV10 force constants by finite differences in our DFT code (2 atoms): 35 s on 8 vCPUs (Intel Xeon)."]}